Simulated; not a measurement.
{"formula": "TiFe4Pt", "space_group": "F-43m", "property": "magnetic ground state among collinear orders", "method": {"name": "r²SCAN", "program": "dft", "known_error": "On metals of V to Ni other than oxides and halides in our tests, it told rightly whether a magnet has a net moment or is an antiferromagnet in 82 of 96, made strong magnets' net moments 14% too large on average, and gave moments to 13 of 22 that have no magnetic order. Its competing phases and elements may have used any of our builds. Put on one zero, their energies agreed within 0.13 meV per atom in nine of ten, but about one magnetic run in fifty ended in another state."}, "notes": ["The moments are spins alone, and a site's is that within a sphere whose radius is about 0.4 of its atom's shortest bond.", "The values with spin–orbit coupling rest on a further run, with no atom moved and the spins started along c. All the others leave it out.", "Moments that are too large can reverse the polarisation's sign, as they do in iron.", "r²SCAN puts the magnetic metals Cr, Fe and Co too low in energy beside many of their compounds, so one that has been made can seem unstable, most of all where that element is among its competing phases.", "In our tests r²SCAN made most magnetic metals' net moments too large, a few by over half. A weak moment can be several times too large, and even a large one may not be real."], "caution": "Some of these results are doubtful; see the notes after them.", "values": {"magnetic_order": "ferrimagnetic", "kind_of_order_is_decided_in_this_method": true, "net_moment_μB_per_formula_unit": 9.38, "magnetisation_T": 1.4, "site_moments_μB": {"Ti": -1.01, "Fe": 2.67, "Pt": 0.37}, "spin_polarisation_at_fermi_level_percent": -74, "with_spin_orbit": {"sizes_of_spin_moments_μB": {"Ti": 0.99, "Fe": 2.67, "Pt": 0.36}, "net_spin_moment_μB_per_formula_unit": 9.4}, "without_it_on_the_same_k_points": {"sizes_of_spin_moments_μB": {"Ti": 1.0, "Fe": 2.68, "Pt": 0.36}, "net_spin_moment_μB_per_formula_unit": 9.39}, "list_of_orders": [{"order": "the ground state's order (spins opposed in none of the Fe–Fe pairs at 2.40 Å and all of the Fe–Ti pairs at 2.81 Å)", "energy_meV_per_magnetic_atom": 0}, {"order": "spins opposed in 1/4 of the Fe–Fe pairs at 2.40 Å and 3/4 of the Fe–Ti pairs at 2.81 Å (0.3 μB on Ti)", "energy_meV_per_magnetic_atom": 136}, {"order": "spins opposed in 1/3 of the Fe–Fe pairs at 2.40 Å (no moment on Ti)", "energy_meV_per_magnetic_atom": 187}]}, "structure": {"cell": {"a": 6.784}, "sites": [["Ti", "4a", 0, 0, 0], ["Fe", "16e", 0.6253, 0.6253, 0.6253], ["Pt", "4c", 0.25, 0.25, 0.25]], "relaxed_in": "r²SCAN", "starting_structure": "a calculated one from the Alexandria database"}, "ground_state": {"method": "r²SCAN", "program": "dft", "energy_above_hull_meV_per_atom": 84}, "notes_on_the_results": {"notes": ["By their coarse meshes of k-points, the list's energies can be several meV off.", "The polarisation is averaged over about 0.1 eV, and is negative since it favours the minority spin.", "This is the lowest state found from 13 collinear starts. The list's distances and energies, per Fe, are from rougher runs with fewer k-points, on the structure relaxed from parallel spins. Some spins of a parallel start turned over by themselves, so there is no relaxed parallel state to compare with. The list leaves out further states, from +227 up."]}}